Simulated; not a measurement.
{"formula": "SrGa2Al2", "space_group": "I4/mmm", "property": "optical response and colour of a metal", "method": {"name": "r²SCAN", "program": "dft", "known_error": "In our tests on 21 metals, its reflectance near 633 nm missed the measured one by 4 percentage points in the median, but by 19 to 28 in copper, TiN and AuAl₂, and in an earlier test by 38 in VN."}, "notes": ["The spectrum is that of independent particles, without local fields or spin–orbit coupling. The free electrons' damping isn't calculated, but taken as 0.1 eV. The transitions between bands are smeared by 0.1 eV, and their lifetimes, which would smooth peaks and dips, are left out.", "A reflectance is a flat surface's at normal incidence, and the colour is that of its mirror reflection in daylight. They and ε are means over polarisations. The film is free-standing and has that mean ε, and the sunlight is AM1.5G. The sphere is far smaller than the wavelength, and a value for a range is a mean over photon energy. The dip is the lowest clear local minimum from 390 to 750 nm, and its place is only rough.", "The lowest plasmon is taken as the first energy at which ε₁ rises through zero with an ε₂ under 2, or under 5 if that zero is sharp. The strongest peak of energy loss can lie far higher. Over 8 eV ε₁ often grazes zero, so the plasmon can be many eV wide, and another zero could have counted. Its energy hasn't been tested against measurement."], "structure": {"cell": {"a": 4.364, "c": 11.001}, "sites": [["Sr", "2a", 0, 0, 0], ["Ga", "4e", 0, 0, 0.3841], ["Al", "4d", 0, 0.5, 0.25]], "relaxed_in": "r²SCAN", "starting_structure": "a calculated one from the Materials Project"}, "values": {"unscreened_plasma_energy_of_free_electrons_eV": 4.37, "least_unscreened_plasma_energy_over_polarisations_eV": 2.84, "polarisation_of_plasmon_and_onset": "across c", "lowest_plasmon_eV": 13.32, "interband_onset_eV": null, "reflectance_percent": {"450 nm": 59, "550 nm": 60, "633 nm": 53, "650 nm": 51}, "permittivity_at_633_nm": {"ε1": 16, "ε2": 26}, "dip_in_reflectance": {"wavelength_nm": 720, "reflectance_percent": 47}, "interband_ε2": {"0.5 eV": 25, "0.75 eV": 19, "1 eV": 20, "1.25 eV": 22, "1.5 eV": 19, "2 eV": 29, "3 eV": 21, "5 eV": 5.0}, "colour_CIELAB": {"L*": 81, "a*": -4, "b*": -1, "C*": 4}, "sunlight_absorbed_by_an_opaque_piece_percent": 42, "daylight_through_a_10_nm_film_percent": 13, "width_of_hyperbolic_range_eV": 0.1, "absorption_of_a_small_sphere_in_water_um2_per_um3": {"400 to 700 nm": 9.5, "700 to 1350 nm": 5.6}, "mean_interband_ε2_from_800_to_2500_nm": 20}, "ground_state": {"method": "r²SCAN", "program": "dft", "energy_above_hull_meV_per_atom": 0, "magnetic_order": "none"}, "notes_on_the_results": {"notes": ["The free electrons' plasma energy is 4.37 eV (5.0 across c and 2.8 along c). The plasmon is given for light polarised across c, where the crystal conducts best. That polarisation's ε₁ first rises through zero at 1.51 eV, but with an ε₂ of 16 that is too damped to count as a plasmon. The lowest zero that is sharp, or has little loss, is the plasmon at 13.32 eV.", "Up to 8 eV, the mean ε₂ of the transitions between bands has a local peak of 34 at 2.2 eV. For light polarised across c, the ε₂ of the transitions between bands is already over 1 at 0.3 eV, the lowest energy that is looked at, so no onset is given. A clear window, in which it stays under 1 just above the plasmon, is looked for only where the plasmon lies under 5 eV.", "At 633 nm, depending on the polarisation, it reflects 50% across c and 58% along c, a contrast of 8 points.", "Between 0.5 and 5 eV, a small sphere of it in water absorbs with its most prominent peak at 1.56 eV, where its cross-section for each volume is 7.8 μm² per μm³ and ε is 1.4 + 15i for the polarisation that absorbs most. By 5 eV that cross-section has risen further, to 67. The sphere's plasmon needs ε₁ near −3.5 and a small ε₂.", "From 0.69 eV to 0.79 eV the crystal is hyperbolic: ε₁ is negative for one polarisation and positive for another, and in both larger in size than ε₂. The loss matters least at 0.73 eV, where ε is −35 + 29i across c and 15 + 12i along c. Its lower end is set by the positive ε₁, and just beyond it ε is 12 + 12i along c. Its upper end is set by the negative ε₁, and just beyond it ε is −27 + 27i across c."]}, "run_times": {"this_property": ["r²SCAN single point with independent-particle optics (5 atoms, 576 k-points, 36 empty bands, k·p interpolation between the k-points): 79 s on 4 vCPUs (AMD EPYC)."]}}